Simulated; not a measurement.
{"formula": "TaCl4", "space_group": "C2/m", "property": "relaxed structure and ground state", "method": {"name": "rVV10", "program": "VASP 6.6.1", "in_general": "The crystal is relaxed with density functional theory in VASP, a plane-wave PAW code, using rVV10, a nonlocal van der Waals functional, with spin. DFT starts from a learned potential's guess (PET-MAD or PET-OMat) where that lies near the starting structure, and from the starting structure too where the guess goes far. A few collinear magnetic orders are tried wherever a moment survives, and the relaxation keeps the starting symmetry unless such an order lowers it. All this is at 0 K, for perfectly ordered crystals, without zero-point energy, spin–orbit coupling or a Hubbard U. VASP gives the energies, forces and stresses, and our own optimiser moves the atoms and the cell, with the stress corrected for the finite cutoff."}, "structure": {"cell": {"a": 11.725, "b": 6.846, "c": 8.166, "beta": 131.87}, "sites": [["Ta", "4g", 0, 0.2193, 0], ["Cl", "4i", 0.221, 0, 0.1854], ["Cl", "4i", 0.308, 0, 0.8384], ["Cl", "8j", 0.0295, 0.2444, 0.3111]], "relaxed_in": "rVV10", "starting_structure": "a measured one from the Crystallography Open Database", "before_relaxation": {"space_group": "C2/m", "cell": {"a": 11.898, "b": 6.775, "c": 8.145, "beta": 131.53}, "sites": [["Ta", "4g", 0, 0.2203, 0], ["Cl", "4i", 0.2129, 0, 0.1855], ["Cl", "4i", 0.3129, 0, 0.8363], ["Cl", "8j", 0.023, 0.2438, 0.3017]]}}, "values": {"volume_Å3_per_atom": 24.41, "density_g_per_cm3": 4.39, "formation_energy_eV_per_atom": -1.513, "band_gap_eV": 1.04, "least_direct_gap_eV": 1.1, "magnetic_order": "none"}, "measured": ["Measured at an unlisted temperature: a = 11.898 Å, b = 6.775 Å, c = 8.145 Å and β = 131.53° (Zeitschrift für Kristallographie 211, 818, 1996; COD 8103875). The relaxed volume is 0.7% smaller. In the measured cell, the relaxed fractional coordinates put every atom within 0.10 Å of its measured place."], "notes_on_the_results": {"notes": ["Relaxed TaCl₄: space group C2/m, 10 atoms in the primitive cell, 24.41 Å³ per atom, 4.39 g/cm³", "Neighbours: Ta has 6 Cl (2 at 2.33, 2 at 2.45 and 2 at 2.56 Å) and 1 Ta at 3.00 Å [TaCl₆ octahedron, angles 83 to 105°]. Cl1 has 2 Ta at 2.45 Å (75° apart). Cl2 has 2 Ta at 2.56 Å (97° apart). Cl3 has 1 Ta at 2.33 Å.", "The strongest bonds, judged by their lengths, form chains, and the shortest contact between those is Cl–Cl at 3.50 Å.", "Formation energy: −1.513 eV per atom, from bcc Ta (space group Im-3m) and Cl₂ molecules.", "Magnetism: no moments. No lower state came from starting with parallel or opposed spins.", "Band gap (rVV10): 1.04 eV, indirect, from a point near k = (0.33, 0.67, −0.22) to Γ. The least direct gap is 1.10 eV, at Γ. Here k is in the reciprocal axes of the conventional cell."]}, "run_times": {"this_calculation": ["VASP, rVV10 single point, 3 runs (10 atoms, 24 k-points, light settings): from 30 s to 60 s (spin-polarised) on 16 vCPUs (AMD EPYC), summing to 2.3 min.", "The learned potential PET-OMat, finite-difference Hessian to precondition DFT's relaxation, 2 runs (10 atoms): 9 s each on 4 vCPUs (Intel Xeon).", "VASP, rVV10 relaxation, 2 runs (10 atoms): 3.4 min (96 k-points, 3 steps) and 3.6 min (24 k-points, 7 steps) on 16 vCPUs.", "VASP, rVV10 single point with band energies (10 atoms, 45 k-points, bands at 90 k-points): 90 s on 16 vCPUs (AMD EPYC).", "Together these used 2.9 vCPU-hours."]}}